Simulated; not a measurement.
{"formula": "Y3Rh2Si4", "space_group": "C2/m", "property": "plasma frequency and Fermi velocity", "method": {"name": "r²SCAN", "program": "The DFT code and BoltzTraP2 26.3.1", "known_error": "In our tests on 28 metals, its plasma frequencies missed the measured ones by 13% in the median and were mostly too high, most of all in the magnets Fe and FeSn, at 1.7 and 2.6 times the measured."}, "notes": ["BoltzTraP2 interpolated the bands from 853 irreducible k-points. The sums over the Fermi surface are at 300 K, without spin–orbit coupling. The plasma frequency is Drude's, unscreened. All electrons are taken to have one mean free path λ, which isn't calculated. Correlations that make electrons heavier are left out."], "values": {"plasma_frequency_eV": 2.79, "rms_fermi_velocity_1e5_m_per_s": 3.44, "resistivity_times_mean_free_path_1e-16_ohm_m2": 23.7, "lowest_plasma_frequency_eV": 2.14, "highest_plasma_frequency_eV": 3.1, "resistivity_times_mean_free_path_along_best_axis_1e-16_ohm_m2": 19.9, "resistivity_times_mean_free_path_along_worst_axis_1e-16_ohm_m2": 34.4}, "structure": {"cell": {"a": 10.714, "b": 4.128, "c": 8.011, "beta": 108.25}, "sites": [["Y", "2a", 0, 0, 0], ["Y", "4i", 0.3826, 0, 0.3037], ["Rh", "4i", 0.31, 0, 0.638], ["Si", "4i", 0.0976, 0, 0.4053], ["Si", "4i", 0.2797, 0, 0.9258]], "relaxed_in": "r²SCAN", "starting_structure": "a calculated one from the Alexandria database"}, "ground_state": {"method": "r²SCAN", "program": "dft", "energy_above_hull_meV_per_atom": 57, "magnetic_order": "none"}, "notes_on_the_results": {"notes": ["The plasma frequency is 3.10 eV along b, 3.02 at 9° from [10−1] and 2.14 at 21° from the normal to the ab plane, with a root mean square of 2.79. On their own k-mesh, these sums have 0.47 states per eV and atom at the Fermi level.", "The resistivity times λ is 19.9 × 10⁻¹⁶ Ω m² along b, 21.2 at 10° from [10−1] and 34.4 at 20° from the normal to the ab plane, with a harmonic mean of 23.7."]}, "run_times": {"this_property": ["r²SCAN single point with band energies, 5 runs (9 atoms, 288 k-points): from 8 s (bands at 134 k-points) to 17 s (bands at 853 k-points) on 16 vCPUs (AMD EPYC), summing to 59 s.", "BoltzTraP2, band interpolation and Boltzmann transport, 3 runs (9 atoms): from 5 s (5 bands, 134 irreducible k-points) to 9 s (5 bands, 853 irreducible k-points) on 4 vCPUs (Intel Xeon), summing to 19 s.", "Together these used 17 vCPU-minutes."]}}